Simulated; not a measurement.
{"material": "amorphous SiO₂/largely crystalline HfO₂ with an oxide layer of 75% Ta and 25% Zr", "family": "dipole layers between amorphous silica and largely crystalline hafnia", "design": {"dopant": "Zr", "codopant": "Ta", "share": 75}, "added_cations_1e14_per_cm2": {"Ta": 5.44, "Zr": 1.81}, "method": "Learned potentials made this structure. NEP89 quenched the two films, and PET-MAD relaxed them, and then, with every mass set to 25 u, melted the middle of the stack at 5000 K, held it at 3200 K for 4.5 ps, cooled it to 1400 K in 9 ps and then to 100 K, and relaxed it. r²SCAN at 500 eV (PAW, Γ point, dipole correction) then relaxed it for up to 12 steps, towards 0.12 eV/Å. Atoms tagged 0 stayed where the potentials put them, and those tagged 2 moved as one body. The undoped stacks' and crystalline oxides' values were calculated beforehand in the DFT code, with the same PAW files. A threshold shift is the vacuum step of a blank, which is the same stack with a layer of HfO₂, less this stack's.", "check_against_measurements": "This method missed its check: for six elements, differences between mean shifts were 0.32 V off, where 0.25 was allowed and predicting no change gives 0.44. That supports a large change's direction, and not its size. The other quantities are unchecked. No measured shift was compared for Zr.", "limits": "There is no silicon channel, gate metal or fixed charge, and the layer was put at the interface by hand. The potentials have no explicit long-range electrostatics. PET-MAD's energies favour large dipoles more than r²SCAN's do, so it probably exaggerates differences between layers. The slab's free faces can set its gap. The melt's height is fixed by an assumed volume for each oxide, which the added thickness mostly repeats.", "note": "This is one small glass. Its step scatters from glass to glass by 0.6 to 1.2 V, depending on the layer, so only the mean of many is a prediction. A state's shares are as the DFT code divides it among the atoms, and another division would give other shares.", "zero_of_the_shifts": "The blank only adds HfO₂ to HfO₂, which should shift nothing, yet its vacuum step lies 0.26 ± 0.05 V from that of the stack with no layer, for an unknown cause. So the zero of these shifts is unsure by about that much, and those from the blank were mostly more negative than the measured ones. This layer's mean shift is negative from the blank and positive from the stack with no layer, so the calculation doesn't show which way it moves a threshold.", "threshold_shift_of_all_cells_V": {"mean": -0.092, "standard_error": 0.071, "cells": 126, "mean_from_the_stack_with_no_layer": 0.18}, "r2SCAN": {"vacuum_step_hafnia_less_silica_eV": -0.644, "slab_gap_eV": 3.861, "highest_filled_state_shares": {"O": 0.96, "Si": 0.0, "Hf": 0.04, "Ta": 0.0, "Zr": 0.0}, "lowest_empty_state_shares": {"O": 0.37, "Si": 0.01, "Hf": 0.03, "Ta": 0.59, "Zr": 0.0}, "threshold_shift_V": -0.996, "largest_force_left_eV_per_angstrom": 0.104, "dopants": {"Ta": {"effective_coordination_number": 4.44, "oxygen_bond_angstrom": 1.896, "share_of_its_oxygens_on_Si": 0.33, "share_of_its_oxygens_on_Hf": 0.52}, "Zr": {"effective_coordination_number": 5.64, "oxygen_bond_angstrom": 2.101, "share_of_its_oxygens_on_Si": 0.09, "share_of_its_oxygens_on_Hf": 0.73}}, "Si_O_Si_bridges": 43, "oxygens_on_one_Si": 10, "O_O_bonds": 0}, "HSE06_on_that_structure": {"vacuum_step_hafnia_less_silica_eV": -0.733, "slab_gap_eV": 4.972}, "structure_from_the_learned_potentials": {"cell_angstrom": [10.5, 10.5, 30.0], "elements": "O O Si O Si O Si O O O O Si O Si O O Si O O O O O O Si O O O O Si O O O Si Si Si O O Si O O Si O Si O O Si Si O O Si O Si Si O Si Si O O O O O O O O O O O Si O O Si Si O O Hf Hf O O O Hf Hf O O O O Hf Hf O Hf O Hf Hf O O O O O O O Hf Hf O O O O O O O O O Hf Hf O O O Hf Hf O O Hf O Hf O O O O Hf O Hf Hf O Hf Hf O O O O O Hf O Hf O O O O Ta O O O Ta Zr Ta Ta O O O O O O Ta O O O O O O Ta O O Zr O", "tags": "000011001110110101010000001100001000010110110011101011110100011001001010111221221112122122212111212211112111122112121222212221112221122212121221111111111111111111111111111", "positions_angstrom": [[2.664, 7.051, 7.647], [5.564, 3.476, 8.118], [6.219, 0.589, 7.148], [2.446, 10.055, 9.058], [4.379, 3.847, 12.029], [6.623, 0.739, 10.811], [6.163, 3.412, 6.618], [1.375, 8.033, 5.614], [8.02, 9.38, 12.279], [5.649, 8.881, 11.192], [7.697, 7.028, 13.443], [8.824, 4.387, 7.436], [7.1, 6.083, 10.336], [7.034, 4.626, 11.1], [7.292, 1.156, 8.26], [0.701, 5.586, 11.285], [5.41, 6.345, 6.124], [3.976, 7.277, 9.924], [6.736, 7.254, 5.815], [0.129, 10.309, 10.089], [0.376, 8.959, 7.865], [8.032, 5.595, 8.116], [9.531, 3.603, 8.676], [0.558, 3.048, 8.698], [3.46, 4.846, 8.696], [6.916, 9.828, 6.414], [5.667, 4.835, 11.981], [7.125, 3.296, 10.161], [0.179, 8.973, 6.267], [4.008, 6.889, 5.43], [3.392, 2.081, 8.718], [5.607, 4.732, 5.8], [1.456, 5.027, 12.626], [7.649, 8.38, 6.606], [3.836, 6.4, 8.574], [9.908, 4.815, 6.295], [5.872, 1.86, 6.151], [8.755, 8.242, 13.183], [5.21, 6.528, 7.723], [1.227, 7.973, 10.224], [0.027, 1.264, 10.755], [7.77, 8.082, 8.216], [4.246, 8.08, 11.315], [9.442, 6.988, 9.855], [9.162, 8.438, 5.968], [3.307, 0.58, 8.096], [8.021, 6.773, 9.168], [0.634, 1.041, 12.241], [0.653, 4.122, 13.66], [0.934, 4.253, 6.19], [2.917, 4.468, 12.242], [4.21, 3.451, 8.982], [7.506, 1.716, 9.847], [5.024, 3.837, 17.346], [1.054, 9.287, 9.284], [6.584, 10.013, 11.859], [0.987, 2.714, 5.568], [4.429, 3.227, 10.554], [1.383, 4.032, 7.719], [1.86, 5.415, 5.556], [4.829, 0.07, 7.844], [0.887, 2.575, 10.211], [8.98, 1.604, 10.5], [2.594, 0.757, 6.641], [7.766, 3.491, 6.636], [8.086, 4.466, 12.341], [0.278, 0.039, 5.761], [2.464, 6.873, 6.027], [3.133, 9.065, 12.053], [0.528, 1.597, 7.95], [0.1, 7.061, 10.951], [1.073, 1.298, 6.42], [5.588, 3.371, 20.957], [10.024, 7.745, 12.304], [7.144, 5.074, 20.572], [2.484, 8.783, 24.149], [1.014, 8.786, 22.756], [0.235, 3.529, 20.875], [8.985, 8.794, 22.548], [2.486, 1.781, 24.148], [0.868, 1.309, 17.036], [8.279, 2.585, 17.684], [5.544, 5.37, 19.532], [1.339, 0.034, 24.57], [5.334, 7.437, 20.972], [2.486, 5.279, 24.146], [10.402, 3.532, 23.033], [3.096, 5.284, 18.941], [7.739, 5.285, 24.133], [3.784, 7.032, 24.519], [5.148, 7.034, 23.043], [4.297, 3.67, 19.374], [3.782, 0.032, 24.524], [4.695, 6.963, 17.464], [10.273, 10.213, 16.812], [5.95, 5.241, 14.972], [8.985, 1.784, 22.551], [5.831, 1.644, 18.82], [1.017, 5.282, 22.75], [5.146, 0.033, 23.046], [1.605, 5.294, 20.445], [0.794, 1.464, 14.99], [2.742, 3.639, 20.749], [2.572, 7.058, 20.644], [3.731, 8.787, 22.563], [8.054, 3.21, 20.359], [0.364, 8.311, 18.605], [2.646, 0.526, 17.132], [5.454, 0.022, 20.992], [6.261, 8.785, 22.75], [5.15, 3.532, 23.043], [9.43, 6.914, 19.159], [0.295, 5.319, 18.906], [6.263, 1.782, 22.756], [0.487, 6.852, 16.128], [10.404, 7.034, 23.032], [4.169, 0.167, 18.338], [9.036, 7.037, 24.501], [6.593, 0.031, 24.568], [7.738, 8.785, 24.135], [8.989, 5.286, 22.548], [4.203, 7.084, 19.329], [1.338, 3.534, 24.57], [9.034, 0.036, 24.512], [3.735, 1.78, 22.562], [7.804, 7.28, 20.366], [6.471, 2.479, 17.004], [8.916, 5.034, 15.172], [7.74, 1.782, 24.139], [10.4, 0.036, 23.036], [3.783, 3.529, 24.519], [6.875, 1.578, 20.597], [1.632, 1.904, 20.603], [6.263, 5.285, 22.749], [6.594, 3.537, 24.564], [1.341, 7.031, 24.564], [8.597, 7.75, 17.441], [9.033, 3.535, 24.504], [1.428, 8.693, 20.252], [3.735, 5.28, 22.563], [4.367, 5.602, 16.171], [1.017, 1.785, 22.754], [6.595, 7.035, 24.563], [0.274, 3.371, 16.917], [1.645, 6.41, 13.509], [5.266, 1.393, 14.38], [2.609, 4.817, 15.795], [3.16, 9.099, 19.202], [7.896, 10.361, 20.318], [7.553, 5.254, 14.03], [0.648, 4.838, 15.594], [9.968, 8.392, 16.424], [6.626, 8.92, 20.455], [5.741, 9.046, 18.853], [1.561, 9.198, 14.244], [3.328, 1.649, 19.418], [4.721, 2.763, 13.167], [3.813, 7.382, 15.126], [5.248, 0.89, 16.302], [2.868, 7.795, 13.659], [3.393, 0.865, 14.129], [0.461, 1.835, 18.972], [6.659, 2.546, 14.964], [0.943, 0.016, 20.955], [6.004, 0.076, 13.295], [0.087, 7.047, 20.897], [1.634, 0.49, 13.749], [9.225, 8.696, 14.663], [4.23, 6.997, 12.526], [9.628, 3.528, 18.856], [8.317, 5.205, 18.94]]}, "structure_after_r2SCAN": {"cell_angstrom": [10.5, 10.5, 30.0], "elements": "O O Si O Si O Si O O O O Si O Si O O Si O O O O O O Si O O O O Si O O O Si Si Si O O Si O O Si O Si O O Si Si O O Si O Si Si O Si Si O O O O O O O O O O O Si O O Si Si O O Hf Hf O O O Hf Hf O O O O Hf Hf O Hf O Hf Hf O O O O O O O Hf Hf O O O O O O O O O Hf Hf O O O Hf Hf O O Hf O Hf O O O O Hf O Hf Hf O Hf Hf O O O O O Hf O Hf O O O O Ta O O O Ta Zr Ta Ta O O O O O O Ta O O O O O O Ta O O Zr O", "tags": "000011001110110101010000001100001000010110110011101011110100011001001010111221221112122122212111212211112111122112121222212221112221122212121221111111111111111111111111111", "positions_angstrom": [[2.664, 7.051, 7.647], [5.564, 3.476, 8.118], [6.219, 0.589, 7.148], [2.446, 10.055, 9.058], [4.373, 3.895, 12.028], [6.568, 0.81, 10.8], [6.163, 3.412, 6.618], [1.375, 8.033, 5.614], [8.057, 9.523, 12.202], [5.696, 8.904, 11.167], [7.639, 7.213, 13.393], [8.824, 4.387, 7.436], [7.015, 6.113, 10.291], [7.04, 4.675, 11.096], [7.292, 1.156, 8.26], [0.698, 5.631, 11.282], [5.41, 6.345, 6.124], [3.991, 7.3, 9.899], [6.736, 7.254, 5.815], [0.117, 10.333, 10.076], [0.376, 8.959, 7.865], [8.032, 5.595, 8.116], [9.531, 3.603, 8.676], [0.558, 3.048, 8.698], [3.46, 4.846, 8.696], [6.916, 9.828, 6.414], [5.694, 4.846, 12.029], [7.129, 3.337, 10.164], [0.179, 8.973, 6.267], [4.008, 6.889, 5.43], [3.392, 2.081, 8.718], [5.607, 4.732, 5.8], [1.474, 5.125, 12.627], [7.649, 8.38, 6.606], [3.836, 6.4, 8.574], [9.908, 4.815, 6.295], [5.872, 1.86, 6.151], [8.747, 8.388, 13.146], [5.21, 6.528, 7.723], [1.2, 7.991, 10.218], [0.003, 1.285, 10.745], [7.77, 8.082, 8.216], [4.278, 8.123, 11.277], [9.404, 6.97, 9.876], [9.162, 8.438, 5.968], [3.307, 0.58, 8.096], [7.995, 6.776, 9.165], [0.574, 1.096, 12.236], [0.669, 4.25, 13.677], [0.934, 4.253, 6.19], [2.924, 4.545, 12.226], [4.21, 3.451, 8.982], [7.486, 1.75, 9.842], [4.895, 4.118, 17.307], [1.045, 9.306, 9.285], [6.577, 10.078, 11.844], [0.987, 2.714, 5.568], [4.437, 3.272, 10.554], [1.383, 4.032, 7.719], [1.86, 5.415, 5.556], [4.829, 0.07, 7.844], [0.886, 2.582, 10.205], [8.959, 1.622, 10.484], [2.594, 0.757, 6.641], [7.766, 3.491, 6.636], [8.136, 4.629, 12.297], [0.278, 0.039, 5.761], [2.464, 6.873, 6.027], [3.173, 9.152, 11.958], [0.528, 1.597, 7.95], [0.071, 7.092, 10.957], [1.073, 1.298, 6.42], [5.38, 3.69, 20.881], [10.001, 7.802, 12.296], [6.942, 5.405, 20.507], [2.252, 9.124, 24.067], [0.782, 9.127, 22.674], [0.028, 3.865, 20.799], [8.753, 9.135, 22.466], [2.254, 2.122, 24.066], [0.713, 1.613, 16.987], [8.118, 2.896, 17.619], [5.336, 5.698, 19.484], [1.107, 0.375, 24.488], [5.127, 7.766, 20.897], [2.254, 5.62, 24.064], [10.17, 3.873, 22.951], [2.89, 5.609, 18.883], [7.507, 5.625, 24.051], [3.552, 7.372, 24.437], [4.916, 7.374, 22.961], [4.088, 3.999, 19.313], [3.55, 0.373, 24.442], [4.548, 7.238, 17.412], [10.146, 10.498, 16.751], [5.962, 5.42, 14.986], [8.753, 2.124, 22.469], [5.679, 1.931, 18.761], [0.785, 5.622, 22.668], [4.914, 0.374, 22.964], [1.402, 5.624, 20.374], [0.743, 1.665, 14.946], [2.538, 3.976, 20.692], [2.375, 7.383, 20.581], [3.499, 9.128, 22.481], [7.852, 3.542, 20.295], [0.211, 8.597, 18.517], [2.497, 0.863, 17.113], [5.231, 0.352, 20.908], [6.029, 9.125, 22.668], [4.918, 3.873, 22.961], [9.228, 7.219, 19.077], [0.101, 5.643, 18.82], [6.031, 2.122, 22.674], [0.458, 7.125, 16.071], [10.172, 7.374, 22.95], [4.015, 0.486, 18.324], [8.804, 7.377, 24.419], [6.361, 0.372, 24.486], [7.506, 9.125, 24.053], [8.757, 5.626, 22.466], [4.003, 7.409, 19.258], [1.106, 3.874, 24.488], [8.802, 0.377, 24.429], [3.503, 2.121, 22.48], [7.603, 7.611, 20.28], [6.318, 2.742, 16.951], [8.906, 5.287, 15.097], [7.508, 2.123, 24.057], [10.168, 0.377, 22.954], [3.551, 3.87, 24.437], [6.687, 1.913, 20.553], [1.447, 2.231, 20.546], [6.031, 5.625, 22.667], [6.362, 3.878, 24.482], [1.109, 7.371, 24.482], [8.486, 7.988, 17.308], [8.801, 3.876, 24.422], [1.238, 9.011, 20.193], [3.503, 5.62, 22.481], [4.337, 5.863, 16.121], [0.785, 2.125, 22.672], [6.363, 7.376, 24.481], [0.166, 3.672, 16.872], [1.674, 6.528, 13.469], [5.238, 1.442, 14.361], [2.579, 5.071, 15.766], [2.965, 9.417, 19.142], [7.688, 10.694, 20.272], [7.528, 5.432, 13.974], [0.624, 5.106, 15.557], [9.922, 8.649, 16.397], [6.425, 9.252, 20.409], [5.568, 9.362, 18.792], [1.508, 9.323, 14.195], [3.158, 1.985, 19.378], [4.659, 2.794, 13.15], [3.864, 7.628, 15.027], [5.126, 1.085, 16.298], [2.858, 7.958, 13.59], [3.37, 0.902, 14.106], [0.286, 2.154, 18.918], [6.596, 2.648, 14.921], [0.758, 0.34, 20.877], [5.983, 0.097, 13.286], [-0.122, 7.384, 20.813], [1.584, 0.627, 13.76], [9.208, 8.912, 14.597], [4.214, 7.056, 12.49], [9.454, 3.848, 18.803], [8.12, 5.522, 18.881]]}, "run_times": ["melt and quench of 2 cells with the learned potential PET-MAD, 64 runs (171 atoms): 2,105 to 7,622 s each on 4 vCPUs (AMD EPYC, Intel Xeon).", "r²SCAN relaxation, 127 runs (171 atoms): 131 to 678 s each on 16 vCPUs (AMD EPYC, Intel Xeon).", "HSE06 single point, 4 runs (171 atoms): 549 to 724 s each on 16 vCPUs (AMD EPYC)."]}